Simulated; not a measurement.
{"formula": "Nb2PtAu", "space_group": "Cmmm", "property": "Bader charges", "method": {"name": "r²SCAN, with Bader's analysis of the density", "program": "our DFT code", "known_error": "In our tests on over 100 crystals, our DFT code's and VASP's mean charges of an element differed by 0.01 e in the median, and by about 0.3 e at most, in perchlorates, where our DFT code's match a calculation with all the electrons."}, "notes": ["A Bader charge is not an oxidation state: in a salt it's usually smaller, and in an alloy it also counts how the atoms share the space.", "Our own script averages the atoms' charges, and gives any maximum of the density on a bond between two like atoms of a non-metal or metalloid to those atoms.", "Electrons between the atoms, as in an electride, count as an atom's unless the density has a maximum there.", "The values leave out spin–orbit coupling."], "values": {"mean_charges_e": {"Nb": 1.05, "Pt": -1.13, "Au": -0.97}, "mean_basin_volumes_Å3": {"Nb": 13.9, "Pt": 19.8, "Au": 19.2}}, "structure": {"cell": {"a": 5.648, "b": 8.357, "c": 2.832}, "sites": [["Nb", "4e", 0.25, 0.25, 0], ["Pt", "2c", 0.5, 0, 0.5], ["Au", "2d", 0, 0, 0.5]], "relaxed_in": "r²SCAN", "starting_structure": "a calculated one from the Alexandria database"}, "ground_state": {"method": "r²SCAN", "program": "our DFT code", "energy_above_hull_meV_per_atom": 36, "magnetic_order": "none"}, "run_times": {"this_property": ["Our DFT code, r²SCAN single point with Bader charges (4 atoms, 3,072 k-points): 31 s on 4 vCPUs (AMD EPYC)."]}}